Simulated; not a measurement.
{"formula": "LaNbSn", "space_group": "P4/nmm", "property": "optical response and colour of a metal", "method": {"name": "r²SCAN", "program": "dft", "known_error": "In our tests on 21 metals, its reflectance near 633 nm missed the measured one by 4 percentage points in the median, but by 19 to 28 in copper, TiN and AuAl₂, and in an earlier test by 38 in VN."}, "notes": ["The spectrum is that of independent particles, without local fields or spin–orbit coupling. The free electrons' damping isn't calculated, but taken as 0.1 eV. The transitions between bands are smeared by 0.1 eV, and their lifetimes, which would smooth peaks and dips, are left out.", "A reflectance is a flat surface's at normal incidence, and the colour is that of its mirror reflection in daylight. They and ε are means over polarisations. The film is free-standing and has that mean ε, and the sunlight is AM1.5G. The sphere is far smaller than the wavelength, and a value for a range is a mean over photon energy.", "These are the figures of the magnetic order that is given, and can change much with that order. The plasma energy and colour can be far off if the moments are false. r²SCAN misplaces the f levels of La, so the transitions from or to them are unreliable.", "The lowest plasmon is taken as the first energy at which ε₁ rises through zero with an ε₂ under 2, or under 5 if that zero is sharp. The strongest peak of energy loss can lie far higher. Over 8 eV ε₁ often grazes zero, so the plasmon can be many eV wide, and another zero could have counted. Its energy hasn't been tested against measurement.", "The remaining notes are on the crystal's structure and ground state.", "r²SCAN can give a metal moments that are too large, or that the real one lacks, and can choose the wrong order."], "values": {"unscreened_plasma_energy_of_free_electrons_eV": 3.07, "least_unscreened_plasma_energy_over_polarisations_eV": 1.57, "polarisation_of_plasmon_and_onset": "across c", "lowest_plasmon_eV": 14.13, "interband_onset_eV": null, "reflectance_percent": {"450 nm": 48, "550 nm": 54, "633 nm": 52, "650 nm": 52}, "permittivity_at_633_nm": {"ε1": 6.4, "ε2": 22}, "interband_ε2": {"0.5 eV": 18, "0.75 eV": 16, "1 eV": 16, "1.25 eV": 20, "1.5 eV": 22, "2 eV": 22, "3 eV": 14, "5 eV": 7.9}, "colour_CIELAB": {"L*": 78, "a*": -3, "b*": 4, "C*": 5}, "sunlight_absorbed_by_an_opaque_piece_percent": 49, "daylight_through_a_10_nm_film_percent": 21, "width_of_hyperbolic_range_eV": 0.0, "absorption_of_a_small_sphere_in_water_um2_per_um3": {"400 to 700 nm": 14, "700 to 1350 nm": 4.3}, "mean_interband_ε2_from_800_to_2500_nm": 18}, "structure": {"origin_choice": 2, "cell": {"a": 4.28, "c": 8.769}, "sites": [["La", "2c", 0.25, 0.25, 0.3538], ["Nb", "2a", 0.75, 0.25, 0], ["Sn", "2c", 0.25, 0.25, 0.7729]], "relaxed_in": "r²SCAN", "starting_structure": "a calculated one from the Alexandria database"}, "ground_state": {"method": "r²SCAN", "program": "dft", "energy_above_hull_meV_per_atom": 145, "magnetic_order": "ferromagnetic"}, "notes_on_the_results": {"notes": ["The free electrons' plasma energy is 3.07 eV (3.6 across c and 1.6 along c). The plasmon is given for light polarised across c, where the crystal conducts best. That polarisation's ε₁ first rises through zero at 0.73 eV, but with an ε₂ of 20 that is too damped to count as a plasmon. The lowest zero that is sharp, or has little loss, is the plasmon at 14.13 eV.", "Up to 8 eV, the mean ε₂ of the transitions between bands has a local peak of 23 at 1.8 eV. For light polarised across c, the ε₂ of the transitions between bands is already over 1 at 0.3 eV, the lowest energy that is looked at, so no onset is given. A clear window, in which it stays under 1 just above the plasmon, is looked for only where the plasmon lies under 5 eV.", "At 633 nm, depending on the polarisation, it reflects 53% across c and 49% along c, a contrast of 4 points.", "Between 0.5 and 5 eV, a small sphere of it in water absorbs with its most prominent peak at 4.24 eV, where its cross-section for each volume is 58 μm² per μm³ and ε is −1.9 + 6.9i for the polarisation that absorbs most. The sphere's plasmon needs ε₁ near −3.5 and a small ε₂.", "From 2.23 eV to 4.03 eV, ε₁ is negative for one polarisation and positive for another, and that is the widest of several such stretches. But to count as hyperbolic it has to be larger in size than ε₂ in both, and no such range is 0.05 eV wide. Within that stretch it comes nearest at 3.57 eV, where ε is −2.4 + 11i across c and 2.1 + 9.6i along c."]}, "run_times": {"this_property": ["r²SCAN single point with independent-particle optics (6 atoms, 512 k-points, 119 bands, k·p interpolation between the k-points, spin-polarised): 2.7 min on 4 vCPUs (Intel Xeon)."]}}